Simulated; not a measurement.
{"formula": "ZrH2Te", "space_group": "R3m", "property": "spin–orbit splittings at the band edges", "method": {"name": "r²SCAN with spin–orbit coupling", "program": "dft", "known_error": "In our tests on 11 semiconductors with no atom heavier than tellurium, r²SCAN's split-off energies were typically 5% under the measured ones (in Carrier and Wei, arXiv:cond-mat/0403409), while its gaps are usually too narrow, and its spin splittings have had only one test against measurement (Sakano et al., arXiv:1205.3005)."}, "notes": ["The bands, and so the gap, were made self-consistent with spin–orbit coupling, with no atom moved.", "Coordinates of k are in the reciprocal axes of the conventional cell."], "caution": "The crystal's structure or ground state is in some doubt; see the notes after the results.", "structure": {"cell": {"a": 3.611, "c": 15.132}, "sites": [["Zr", "3a", 0, 0, 0], ["H", "3a", 0, 0, 0.318], ["H", "3a", 0, 0, 0.62], ["Te", "3a", 0, 0, 0.7996]], "relaxed_in": "r²SCAN", "starting_structure": "a calculated one from the Alexandria database"}, "values": {"r²SCAN_gap_without_the_coupling_eV": 0.43, "r²SCAN_gap_with_the_coupling_eV": 0.34, "valence_top_at": "near k = (0.07, 0, 1.4)", "conduction_bottom_at": "near k = (0.13, 0.13, 1.5)", "valence_spin_splitting_meV": 160, "conduction_spin_splitting_meV": 42}, "ground_state": {"method": "r²SCAN", "program": "dft", "energy_above_hull_meV_per_atom": 0, "magnetic_order": "none"}, "notes_on_the_results": {"notes": ["Without the coupling, neither edge is a threefold level that lies clear of the other bands, so no split-off energy is given.", "Spins at the valence edge: the band's two branches lie 157 meV apart. The edge lies 0.143 Å⁻¹ from the zone-boundary point k = (0, 0, 1.5), where time reversal makes them meet, and 370 meV higher than the band there. That is more than the splitting, so the edge has been moved by something else, and no linear coefficient describes it. Close to that point the band's branches part by 2αk, with α of 1.18 eV Å across [0 0 1] and next to nothing along it, which doesn't count as the edge's.", "Spins at the conduction edge: the band's two branches lie 42 meV apart. The edge is a valley away from the k-points at which time reversal makes them meet, so it has no linear coefficient. Of such points the band comes nearest to the edge at Γ, 239 meV higher, near which its branches part by 2αk, with α of 0.33 eV Å across [0 0 1] and next to nothing along it.", "The remaining notes are on the crystal's structure and ground state.", "In r²SCAN, a gap as narrow as this crystal's is often half the real one, or less."]}, "run_times": {"this_property": ["r²SCAN+SOC single point with band energies (4 atoms, 256 k-points, with a search for the band edges over many further k-points): 18 s on 4 vCPUs (Intel Xeon)."]}}